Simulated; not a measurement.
{"material": "amorphous ZnSnO₃", "defect": "P in place of Sn", "method": "These results are calculated by density functional theory, in the hybrid HSE06 unless a key names another functional. The film is modelled by 6 periodic cells, with no surface, which were chosen from 8 for a low energy and a wide gap. First the learned potential PET-MAD-S 1.6 quenched them from the melt at about 60 K/ps, with springs to keep hot anions from pairing. r²SCAN then aged each by keeping whichever of over 100 local disturbances lowered it, and r²SCAN+rVV10 relaxed it to zero stress. Plain r²SCAN then relaxed its atoms once more. Each site is a random Sn atom of a cell. The film only relaxes about the defect, and isn't melted or annealed with it, so an impurity that was there during growth may be bonded otherwise. Our plane-wave PAW DFT code relaxed each charge at fixed volume and spin, first in r²SCAN (500 eV) from distorted starts and from the neighbouring charges' structures, and then in HSE06 (450 eV) from the best of those, at the k-point (¼, ¼, ¼), with Γ too for the band edges. Spin–orbit coupling and zero-point motion are left out. Charged cells have Kumagai and Oba's correction, and vertical levels that of Gake et al., both in our own code, with the film's dielectric constants from perturbation theory in r²SCAN, at Γ in one to three of its cells.", "known_error": "In our tests, mostly on vacancies, H and main-group guests in oxides and nitrides, a site's thermodynamic level in HSE06 moved by 0.05 eV in VASP at the same structures (root mean square), by 0.2 in a cell four times as large, and by 0.2 with 60% more starts, which moved a mean of six sites by 0.1. Most hardly moved, and a few by 1 eV or more. Those starts moved HSE06's vertical levels by 0.4 eV, and formation energies in both HSE06 and r²SCAN by 0.2, apart from two sites in Si₃N₄. Where we compared them, HSE06's gaps of such cells lay from about 1.5 eV under measured ones (SiO₂ and AlN) to about 1 over (Nb₂O₅), so whether a level near an edge is in a real film's gap isn't settled.", "check_against_measurements": "In HSE06, eleven vertical levels in amorphous oxides were 0.9 eV from measured absorption, photoemission and detrapping energies (root mean square), which misses our bar of 0.6, though an absorption also has the attraction that these leave out. The error in a change was 1.2 eV, against 2.1 for predicting none. HSE06's thermodynamic levels in two silicate glasses failed against redox potentials in melts: under 80% of pairs were in order, and changes were worse than predicting none. A melt compensates each charge and these cells don't, and the errors follow the defect's charge, by about 1 eV for each unit.", "definitions": "A level is the Fermi level at which two relaxed charges are equal in energy, whatever barrier lies between them. A vertical level keeps the atoms of its first charge, and has no attraction between electron and hole. Each method's edges are its own highest filled and lowest empty levels of the same cell with nothing added. They can be tail states, and they and the film's own traps can lie on the miscoordinated atoms that a fast quench leaves. U is the level at which a charge gains an electron less that at which it loses one. It is given only at sites where every carrier is on or beside the defect, and the spin on the P changes in both steps with no bond between anions made or broken, so its mean needn't be the difference of the mean levels. A carrier counts as spread if under about half of it lies in a sphere of 15 atoms' volume. So small a cell can't hold a shallow, hydrogen-like state. A state with no unpaired electron is spin-restricted. Each method has its own state of each charge, which is the lowest that it found, except that one with a spread carrier has to be 0.7 eV lower to count, and one with a carrier trapped elsewhere 0.5 eV. Charges that weren't tried can be lower, as the film itself can trap further carriers. A bond is any contact within 0.45 Å of the covalent radii's sum that no third atom bridges at over 80°. Formation energies have the Fermi level at the method's own valence edge, and exchange atoms with black P and grey Sn. They leave out what the glass itself gained, where undoing the defect shows a gain. If the P held all the change, its formal valence would be the charge plus 4. An atom's spin or share is that in its Voronoi cell.", "charges_tried": ["+1", "0", "−1"], "site": "1 of 6", "place_angstrom": [7.45, 8.41, 10.55], "bonds_of_the_Sn_that_was_there_in_r2scan": "O at 2.00, O at 2.01, O at 2.05, O at 2.05, O at 2.09, O at 2.14 Å", "the_host_cells_atoms_by_number_of_bonds_in_r2scan": {"O": {"2": 1, "3": 37, "4": 25}, "Sn": {"4": 1, "5": 3, "6": 17}, "Zn": {"4": 13, "5": 8}}, "structure_before_relaxing_made_from_the_r2scan_host": {"lattice_angstrom": [[10.799, 0.252, 0.291], [0.252, 10.941, -0.074], [0.291, -0.074, 10.643]], "positions_angstrom": {"O1": [6.51, 0.92, 1.59], "O2": [8.51, 8.46, 8.79], "O3": [3.35, 7.03, 10.05], "O4": [1.83, 7.25, 5.17], "O5": [8.7, 5.5, 8.69], "O6": [9.95, 6.02, 1.6], "O7": [6.91, 10.3, 9.82], "O8": [4.83, 1.74, 10.33], "O9": [7.88, 2.51, 9.58], "O10": [3.38, 1.54, 7.78], "O11": [5.25, 3.6, 7.55], "O12": [9.6, 1.03, 5.96], "O13": [0.93, 9.76, 4.57], "O14": [3.6, 4.59, 0.73], "O15": [1.62, 7.01, 1.68], "O16": [9.94, 3.93, 10.55], "O17": [7.92, 3.6, 6.75], "O18": [5.85, 6.64, 6.92], "O19": [7.98, 9.49, 5.99], "O20": [0.37, 5.46, 3.86], "O21": [3.72, 10.07, 10.21], "O22": [7.04, 3.66, 1.33], "O23": [10.04, 3.41, 4.67], "O24": [1.67, 1.72, 10.28], "O25": [6.2, 4.75, 9.78], "O26": [8.6, 6.66, 6.14], "O27": [9.25, 11.02, 8.39], "O28": [8.6, 8.75, 1.28], "O29": [1.96, 3.29, 6.01], "O30": [10.8, 5.48, 7.01], "O31": [9.49, 2.58, 2.19], "O32": [4.8, 1.53, 5.27], "O33": [3.15, 5.47, 6.84], "O34": [3.21, 10.28, 5.42], "O35": [1.3, 3.38, 1.96], "O36": [5.71, 9.14, 1.21], "O37": [1.4, 10.39, 7.95], "O38": [10.59, 8.8, 6.87], "O39": [5.91, 4.59, 4.98], "O40": [3.18, 5.03, 4.1], "O41": [9.2, 10.91, 3.46], "O42": [5.79, 10.15, 3.89], "O43": [6.98, 7.64, 3.64], "O44": [5.98, 7.48, 9.57], "O45": [0.38, 8.91, 0.02], "O46": [1.98, 4.32, 9.0], "O47": [11.11, 6.68, 9.24], "O48": [5.64, 9.64, 7.41], "O49": [2.97, 8.11, 7.64], "O50": [1.06, 10.74, 1.96], "O51": [4.67, 7.82, 4.86], "O52": [1.94, 1.51, 4.16], "O53": [9.42, 0.45, 0.53], "O54": [4.78, 3.0, 2.86], "O55": [8.41, 5.19, 3.49], "O56": [4.76, 6.61, 2.02], "O57": [3.22, 8.94, 2.57], "O58": [7.09, 2.25, 4.18], "O59": [9.94, 8.42, 3.5], "O60": [6.85, 1.24, 7.35], "O61": [3.83, 0.55, 2.27], "O62": [10.58, 2.77, 7.88], "O63": [7.37, 6.58, 0.84], "Sn64": [2.48, 10.59, 3.38], "Sn65": [10.82, 4.52, 8.84], "Sn66": [9.68, 7.17, 7.73], "Sn67": [8.8, 1.93, 7.72], "Sn68": [8.12, 4.8, 10.51], "Sn69": [9.74, 9.96, 5.19], "Sn70": [7.51, 10.16, 7.87], "Sn71": [2.51, 0.41, 9.1], "Sn72": [6.2, 2.79, 5.97], "Sn73": [8.1, 1.92, 0.8], "Sn74": [10.1, 9.98, 1.9], "Sn75": [10.3, 4.42, 2.87], "Sn76": [1.59, 5.22, 5.44], "Sn77": [5.09, 10.94, 0.46], "Sn78": [5.5, 1.13, 3.38], "Sn79": [1.82, 8.97, 6.3], "Sn80": [4.7, 6.2, 0.04], "Sn81": [5.17, 8.38, 2.98], "Sn82": [8.53, 7.08, 2.59], "Sn83": [4.56, 5.96, 5.49], "Zn84": [5.11, 9.93, 5.66], "Zn85": [2.45, 8.61, 0.64], "Zn86": [6.69, 4.13, 3.25], "Zn87": [0.41, 2.14, 5.58], "Zn88": [4.82, 8.05, 8.12], "Zn89": [9.0, 1.83, 4.1], "Zn90": [2.35, 6.45, 8.49], "Zn91": [0.93, 7.38, 3.45], "Zn92": [10.67, 10.22, 9.44], "Zn93": [3.22, 3.55, 7.62], "Zn94": [0.45, 1.55, 1.29], "Zn95": [11.11, 7.16, 0.51], "Zn96": [2.97, 1.35, 5.91], "Zn97": [5.0, 3.22, 0.96], "Zn98": [6.78, 5.19, 7.82], "Zn99": [5.9, 2.32, 8.89], "Zn100": [7.08, 7.7, 5.61], "Zn101": [2.95, 5.79, 2.3], "Zn102": [2.87, 3.06, 3.32], "Zn103": [9.0, 4.88, 5.54], "Zn104": [2.08, 3.57, 0.09], "P105": [7.45, 8.41, 10.55]}}, "gap_in_hse06_ev": 2.4, "gap_in_r2scan_ev": 1.2, "levels": [{"charges": "+1/0", "above_valence_edge_in_hse06_ev": null, "below_conduction_edge_in_hse06_ev": null, "notes_on_hse06": ["Here there is no value, as a carrier is spread over the cell at charge 0."]}, {"charges": "0/−1", "above_valence_edge_in_hse06_ev": null, "below_conduction_edge_in_hse06_ev": null, "notes_on_hse06": ["Here there is no value, as a carrier is spread over the cell at charge 0."]}, {"charges": "+1/−1", "above_valence_edge_in_hse06_ev": 3.37, "below_conduction_edge_in_hse06_ev": -0.97, "notes_on_hse06": ["Here it lies above the conduction edge, so charge −1 is at best metastable."]}], "vertical_levels": [{"from_charge": "−1", "to_charge": "0", "above_valence_edge_in_hse06_ev": 0.32, "below_conduction_edge_in_hse06_ev": 2.09}], "states_in_hse06": [{"charge": "+1", "unpaired_electrons": 0, "lowest_of_the_charges_tried_at_fermi_levels": "throughout the gap", "formation_energy_in_r2scan_ev": -2.1, "correction_included_in_hse06_ev": -0.04, "bonds_of_the_added_P": "O at 1.52, O at 1.52, O at 1.57, O at 1.59 Å", "unpaired_electrons_tried_in_either_method": [0], "starts": {"HSE06": 1, "r²SCAN": 7}, "largest_force_ev_per_angstrom": 0.039, "relaxed_positions_of_atoms_that_moved_over_0.15_angstrom": {"O2": [8.78, 8.62, 8.75], "O3": [3.93, 7.1, 9.86], "O4": [1.86, 7.28, 5.02], "O5": [8.89, 5.53, 8.79], "O6": [9.84, 5.95, 1.47], "O7": [6.97, 10.18, 9.98], "O10": [3.15, 1.45, 7.77], "O11": [5.12, 3.53, 7.51], "O14": [3.78, 4.66, 0.7], "O15": [1.71, 6.98, 1.5], "O16": [10.07, 3.85, 10.5], "O18": [5.79, 6.62, 7.09], "O25": [6.39, 4.8, 9.62], "O26": [8.42, 6.58, 6.34], "O28": [8.07, 8.69, 0.94], "O29": [1.98, 3.35, 5.87], "O32": [4.81, 1.41, 5.37], "O37": [1.25, 10.23, 7.96], "O38": [10.6, 8.74, 6.71], "O44": [6.53, 7.72, 9.92], "O45": [0.15, 8.83, 0.01], "O47": [11.25, 6.69, 9.18], "O51": [4.85, 7.75, 4.96], "O53": [9.24, 0.34, 0.57], "O56": [4.72, 6.78, 2.01], "O59": [9.88, 8.31, 3.05], "O63": [7.13, 6.11, 1.07], "Sn68": [8.25, 4.67, 10.53], "Sn69": [9.75, 10.09, 5.29], "Sn71": [2.3, 0.32, 9.07], "Sn77": [4.91, 11.1, 0.5], "Sn80": [5.13, 6.19, 0.15], "Sn82": [8.39, 6.98, 2.43], "Zn84": [5.11, 10.12, 5.8], "Zn85": [2.75, 8.44, 0.64], "Zn90": [2.5, 6.42, 8.55], "Zn91": [0.9, 7.38, 3.29], "Zn92": [10.42, 9.91, 9.38], "Zn97": [5.01, 3.22, 1.11], "Zn98": [7.09, 5.35, 7.72], "Zn99": [5.96, 2.59, 8.96], "Zn102": [2.81, 3.09, 3.46], "P105": [7.08, 8.84, 10.79]}}, {"charge": "0", "unpaired_electrons": 1, "carriers": "some spread over the cell", "bonds_of_the_added_P": "O at 1.52, O at 1.52, O at 1.57, O at 1.59 Å", "atoms_with_most_spin": [{"atom": "Sn73", "spin": 0.03, "from_the_added_atom_angstrom": 4.2, "bonds": "O at 1.95, O at 2.05, O at 2.05, O at 2.07, O at 2.09 Å"}], "other_minima": [{"uncorrected_energy_over_this_in_hse06_ev": 1.94, "unpaired_electrons": 1, "carriers": "on or beside the defect"}], "unpaired_electrons_tried_in_either_method": [1], "starts": {"HSE06": 3, "r²SCAN": 16}, "largest_force_ev_per_angstrom": 0.022, "relaxed_positions_of_atoms_that_moved_over_0.15_angstrom": {"O2": [8.79, 8.62, 8.75], "O3": [3.94, 7.1, 9.86], "O4": [1.87, 7.28, 5.03], "O5": [8.9, 5.53, 8.79], "O6": [9.84, 5.95, 1.47], "O7": [6.98, 10.19, 9.99], "O10": [3.16, 1.45, 7.77], "O14": [3.78, 4.67, 0.7], "O15": [1.71, 6.97, 1.51], "O16": [10.08, 3.85, 10.51], "O18": [5.79, 6.63, 7.1], "O25": [6.4, 4.8, 9.62], "O26": [8.42, 6.57, 6.34], "O28": [8.08, 8.69, 0.93], "O29": [1.99, 3.35, 5.88], "O32": [4.82, 1.41, 5.37], "O37": [1.24, 10.24, 7.94], "O38": [10.59, 8.73, 6.7], "O44": [6.54, 7.73, 9.92], "O45": [0.18, 8.83, 0.01], "O47": [11.26, 6.69, 9.18], "O51": [4.85, 7.76, 4.97], "O53": [9.26, 0.33, 0.56], "O56": [4.73, 6.76, 2.03], "O59": [9.89, 8.31, 3.05], "O63": [7.14, 6.12, 1.07], "Sn68": [8.25, 4.66, 10.54], "Sn71": [2.29, 0.31, 9.07], "Sn77": [4.9, 11.11, 0.5], "Sn80": [5.13, 6.19, 0.16], "Sn82": [8.39, 6.98, 2.44], "Zn84": [5.11, 10.1, 5.8], "Zn85": [2.72, 8.46, 0.63], "Zn90": [2.5, 6.42, 8.55], "Zn91": [0.91, 7.39, 3.3], "Zn92": [10.42, 9.91, 9.38], "Zn97": [5.02, 3.23, 1.11], "Zn98": [7.09, 5.35, 7.72], "Zn99": [5.96, 2.6, 8.97], "Zn102": [2.81, 3.09, 3.46], "P105": [7.09, 8.85, 10.79]}}, {"charge": "−1", "unpaired_electrons": 0, "carriers": "on or beside the defect", "correction_included_in_hse06_ev": 0.26, "bonds_of_the_added_P": "O at 1.55, O at 1.56, O at 1.59, Sn at 2.63 Å", "other_minima": [{"uncorrected_energy_over_this_in_hse06_ev": -0.67, "unpaired_electrons": 0, "carriers": "some spread over the cell"}], "unpaired_electrons_tried_in_either_method": [0, 2], "starts": {"HSE06": 2, "r²SCAN": 31}, "largest_force_ev_per_angstrom": 0.025, "relaxed_positions_of_atoms_that_moved_over_0.15_angstrom": {"O1": [6.3, 0.87, 1.63], "O2": [9.17, 8.22, 9.19], "O3": [4.07, 7.12, 9.8], "O4": [1.78, 7.3, 5.03], "O5": [8.99, 5.39, 8.72], "O7": [6.27, 11.4, 9.55], "O8": [4.25, 2.0, 10.61], "O9": [8.14, 2.55, 9.67], "O10": [3.3, 1.41, 7.86], "O11": [5.15, 3.45, 7.55], "O13": [0.79, 9.76, 4.62], "O14": [3.85, 4.78, 0.66], "O15": [1.84, 7.03, 1.43], "O16": [10.18, 3.98, 10.63], "O19": [7.96, 9.47, 6.25], "O20": [0.5, 5.43, 3.7], "O21": [3.47, 10.15, 10.26], "O22": [7.0, 3.5, 1.32], "O24": [1.39, 1.71, 10.14], "O25": [6.43, 4.81, 9.59], "O26": [8.54, 6.56, 6.29], "O28": [8.05, 8.64, 0.84], "O29": [2.04, 3.36, 5.89], "O30": [10.94, 5.44, 6.94], "O36": [5.22, 9.24, 1.03], "O37": [1.21, 10.29, 7.88], "O40": [3.29, 5.16, 4.05], "O41": [9.16, 10.8, 3.59], "O43": [7.11, 7.82, 3.56], "O44": [6.77, 7.53, 9.66], "O45": [0.16, 8.89, 0.05], "O46": [2.18, 4.24, 9.0], "O47": [11.39, 6.59, 9.19], "O51": [4.87, 7.85, 4.83], "O53": [9.14, 0.27, 0.62], "O56": [4.86, 6.77, 2.03], "O57": [3.16, 8.91, 2.77], "O59": [9.94, 8.29, 3.05], "O60": [6.93, 1.25, 7.22], "O61": [3.67, 0.6, 2.42], "O63": [7.25, 6.06, 1.01], "Sn65": [11.01, 4.47, 8.89], "Sn66": [9.87, 7.01, 7.72], "Sn68": [8.27, 4.56, 10.44], "Sn69": [9.66, 10.11, 5.46], "Sn70": [7.27, 10.34, 8.14], "Sn71": [2.21, 0.33, 9.07], "Sn73": [7.94, 1.76, 0.86], "Sn76": [1.67, 5.3, 5.33], "Sn77": [4.81, 11.11, 0.51], "Sn80": [5.27, 6.26, 0.13], "Sn81": [5.24, 8.54, 2.92], "Sn82": [8.43, 7.01, 2.36], "Zn84": [5.03, 9.78, 5.69], "Zn85": [3.0, 8.5, 0.7], "Zn90": [2.59, 6.39, 8.56], "Zn91": [0.97, 7.34, 3.21], "Zn92": [10.48, 9.98, 9.41], "Zn93": [3.22, 3.61, 7.47], "Zn98": [7.03, 5.28, 7.74], "Zn99": [5.14, 1.96, 8.78], "Zn101": [3.14, 5.79, 2.2], "Zn104": [2.36, 3.37, 0.05], "P105": [7.85, 8.58, 10.0]}}]}